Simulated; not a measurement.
{"formula": "Sr2AuSn6", "space_group": "Amm2", "property": "relaxed structure and formation energy", "method": {"name": "r²SCAN", "program": "dft", "known_error": "On alloys and other crystals with few anions or none in our tests, it missed measured formation enthalpies by 0.05 eV per atom and volumes by 1.5% on average. Its competing phases and elements may have used any of our builds. Put on one zero, their energies agreed within 0.13 meV per atom in nine of ten, but about one magnetic run in fifty ended in another state."}, "notes": ["A learned potential took the relaxation's first steps, and DFT finished it. No distortion of lower symmetry was looked for, except any that an order of spins or orbitals brings, so the crystal may be unstable against one.", "The values with spin–orbit coupling rest on a further run, with no atom moved. All the others leave it out.", "The hull is built from a list of measured and predicted phases of these elements, in the same method. Most of those were relaxed by a learned potential and then loosely by DFT, which in a few left the potential's cell as it was.", "In our tests the cohesive energies of 22 transition metals missed by 0.4 eV per atom on average, and a compound carries its elements' errors in proportion.", "The states at the Fermi level are averaged over about 0.1 eV.", "A label such as Sr1 counts that element's sites, in the structure's order.", "The formation energy is relative to fcc Sr (ferromagnetic in r²SCAN, unlike the real metal; the moments lower that metal by about 8 meV per Sr atom), fcc Au and grey Sn.", "Our list of phases has no other structure of this formula, so none was compared.", "r²SCAN puts grey tin, the reference for Sn, about 0.1 eV per atom too far below white tin, the metal (against the real difference in Mehl et al., arXiv:2010.07168). So a metal's formation energy can be about 0.1 eV too high for each Sn atom, as our fit to measured intermetallics also finds, with a wide scatter. That changes its energy above the hull only where elemental Sn is a competing phase."], "values": {"formation_energy_eV_per_atom": -0.42, "energy_above_hull_meV_per_atom": 53, "cohesive_energy_eV_per_atom": 3.37, "band_gap_eV": 0.0, "states_at_fermi_level_per_eV_per_atom": 0.36, "unenhanced_sommerfeld_coefficient_mJ_per_K2_per_mol_of_atoms": 0.84, "density_g_per_cm3": 6.82, "volume_Å3_per_atom": 29.33, "magnetic_order": "none", "formation_energy_with_spin_orbit_eV_per_atom": -0.425, "band_gap_with_spin_orbit_eV": 0.0, "states_at_fermi_level_with_spin_orbit_per_eV_per_atom": 0.36, "dimensions_of_bonding": 3, "is_polar": true, "nearest_neighbours_Å": {"Au–Sn": 2.67, "Sn–Sn": 2.84, "Sr–Sn": 3.41, "Sr–Au": 3.49}, "neighbours": {"Sr1": "4 Au at 3.49 Å and 10 Sn at 3.51 to 3.84 Å", "Sr2": "10 Sn at 3.41 to 3.63 Å", "Au": "5 Sn (1 at 2.67, 2 at 2.79 and 2 at 2.81 Å) and 4 Sr at 3.49 Å", "Sn1 and Sn3": "2 Au at 2.79 to 2.81 Å, 5 Sn (1 at 2.88 and 4 at 3.24 Å) and 2 Sr at 3.69 to 3.73 Å", "Sn2 and Sn4": "5 Sn (1 at 2.88 and 4 at 3.24 Å) and 2 Sr at 3.50 to 3.51 Å", "Sn5": "1 Au at 2.67 Å, 2 Sn at 2.84 Å and 6 Sr (4 at 3.51 and 2 at 3.63 Å)", "Sn6": "2 Sn at 2.84 Å (106° apart) and 6 Sr (4 at 3.41 and 2 at 3.84 Å)"}, "lowest_mixture_of_other_formulas": [{"formula": "SrSn2", "space_group": "P6_3mc", "share_of_atoms": 0.333, "formation_energy_eV_per_atom": -0.604, "structure_is_by_analogy": true}, {"formula": "SrAuSn", "space_group": "Pnma", "share_of_atoms": 0.333, "formation_energy_eV_per_atom": -0.815, "structure_is_from": "the Materials Project"}, {"formula": "Sn", "share_of_atoms": 0.333}], "energy_above_that_mixture_meV_per_atom": 53}, "structure": {"cell": {"a": 4.618, "b": 4.532, "c": 25.224}, "sites": [["Sr", "2a", 0, 0, 0], ["Sr", "2a", 0, 0, 0.3351], ["Au", "2b", 0.5, 0, 0.552], ["Sn", "2a", 0, 0, 0.6153], ["Sn", "2a", 0, 0, 0.7295], ["Sn", "2b", 0.5, 0, 0.1163], ["Sn", "2b", 0.5, 0, 0.2304], ["Sn", "2b", 0.5, 0, 0.4462], ["Sn", "2b", 0.5, 0, 0.8784]], "relaxed_in": "r²SCAN", "before_relaxation": {"source": "a calculated one from the Alexandria database", "space_group": "Amm2", "cell": {"a": 4.67, "b": 4.547, "c": 25.19}, "sites": [["Sr", "2a", 0, 0, 0], ["Sr", "2a", 0, 0, 0.338], ["Au", "2b", 0.5, 0, 0.5521], ["Sn", "2a", 0, 0, 0.6168], ["Sn", "2a", 0, 0, 0.7328], ["Sn", "2b", 0.5, 0, 0.1192], ["Sn", "2b", 0.5, 0, 0.2349], ["Sn", "2b", 0.5, 0, 0.4453], ["Sn", "2b", 0.5, 0, 0.8751]]}}, "notes_on_the_results": {"notes": ["The relaxed crystal is itself among the listed phases, one from Alexandria.", "No moments survive from a start with parallel spins."]}, "run_times": {"relaxation_and_ground_state": ["The learned potential PET-MAD, first guess at the structure, which DFT may not use (9 atoms): 14 s on 4 vCPUs (AMD EPYC).", "r²SCAN single point, 4 runs (9 atoms): from 17 s (40 k-points, spin-polarised) to 44 s (432 k-points) on 4 vCPUs (AMD EPYC), summing to 1.7 min.", "r²SCAN relaxation, 2 runs (9 atoms): 16 s (160 k-points, 6 steps) and 27 s (432 k-points, 5 steps) on 16 vCPUs (AMD EPYC).", "r²SCAN single point with band energies (9 atoms, 243 k-points, bands at 152 k-points): 22 s on 16 vCPUs (AMD EPYC).", "r²SCAN single point with density of states (9 atoms, 100 k-points, 800-point k-mesh for the density of states): 15 s on 16 vCPUs (AMD EPYC).", "r²SCAN+SOC single point with density of states (9 atoms, 100 k-points, 800-point k-mesh for the density of states): 46 s on 16 vCPUs (AMD EPYC).", "Together these used 41 vCPU-minutes."]}}